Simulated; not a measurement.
{"formula": "CdPu4O12", "space_group": "C2/m", "property": "magnetic ground state among collinear orders", "method": {"name": "r²SCAN+U (U = 1 eV on Pu)", "program": "dft", "known_error": "Our tests don't give its error for the magnetic order of a compound of Np or Pu, and it can choose the wrong order, or give one to a crystal that really has none."}, "notes": ["The moments are spins alone, and a site's is that within a sphere whose radius is about 0.4 of its atom's shortest bond.", "A label such as Pu2 counts that element's sites, in the structure's order.", "The values with spin–orbit coupling rest on a further run, with no atom moved and the spins started along c. All the others leave it out. A small change in an actinide's spin doesn't show that the coupling matters little.", "The moments on plutonium are the spins alone, without the orbital moment, which opposes the spin and is usually as large or larger. The real moments on plutonium, and their order, may be quite different, or they may vanish.", "With a U, an order of the f orbitals can distort a crystal far more than it really does."], "caution": "Some of these results are doubtful; see the notes after them.", "structure": {"cell": {"a": 11.417, "b": 8.254, "c": 8.174, "beta": 133.85}, "sites": [["Cd", "2a", 0, 0, 0], ["Pu", "4e", 0.25, 0.25, 0], ["Pu", "4f", 0.25, 0.25, 0.5], ["O", "4i", 0.1795, 0, 0.9818], ["O", "4i", 0.1927, 0, 0.3927], ["O", "8j", 0.0368, 0.2925, 0.3322], ["O", "8j", 0.2062, 0.292, 0.183]], "relaxed_in": "r²SCAN+U (U = 1 eV on Pu)", "starting_structure": "a calculated one from the Alexandria database"}, "values": {"magnetic_order": "ferromagnetic", "kind_of_order_is_decided_in_this_method": true, "net_moment_μB_per_formula_unit": 10.0, "magnetisation_T": 0.42, "site_moments_μB": {"Pu2": 1.81, "Pu1": 2.64, "O3": -0.12, "O4": -0.16, "O2": -0.1, "O1": -0.05}, "with_spin_orbit": {"sizes_of_spin_moments_μB": {"Pu": {"from": 1.64, "to": 2.5}, "O": 0.1}, "net_spin_moment_μB_per_formula_unit": 9.49}, "without_it_on_the_same_k_points": {"sizes_of_spin_moments_μB": {"Pu": {"from": 1.81, "to": 2.64}, "O": {"from": 0.05, "to": 0.16}}, "net_spin_moment_μB_per_formula_unit": 10.0}, "list_of_orders": [{"order": "parallel spins", "energy_meV_per_magnetic_atom": 0}, {"order": "spins opposed in none of the Pu1–Pu2 pairs at 4.09 Å, half at 4.12 Å, none of the Pu2–Pu2 pairs at 4.13 Å and half at 5.71 Å", "energy_meV_per_magnetic_atom": 3.6}, {"order": "spins opposed in half of the Pu1–Pu2 pairs at 4.09 Å, half at 4.12 Å, none of the Pu2–Pu2 pairs at 4.13 Å and none at 5.71 Å", "energy_meV_per_magnetic_atom": 5.9}, {"order": "spins opposed in all of the Pu1–Pu2 pairs at 4.09 Å, all at 4.12 Å, all of the Pu2–Pu2 pairs at 4.13 Å and none at 5.71 Å", "energy_meV_per_magnetic_atom": 22}]}, "ground_state": {"method": "r²SCAN+U", "program": "dft", "energy_above_hull_meV_per_atom": 167}, "notes_on_the_results": {"notes": ["By their coarse meshes of k-points, the list's energies can be several meV off.", "The crystal's relaxation began in space group Immm with 17 atoms in the primitive cell, and didn't keep that symmetry.", "The pairs that O bridges at over 140° are Pu–O–Pu at 4.09 Å (152°) and 4.12 Å (142 to 152°).", "This is the lowest state found from 19 collinear starts. The list's distances and energies, per Pu, are from rougher runs with fewer k-points, on the structure relaxed from parallel spins. With the two compared states relaxed and with the full k-points, the best other state of short period (spins opposed in none of the Pu1–Pu2 pairs at 4.09 Å, all at 4.12 Å, none of Pu2–Pu2 at 4.13 Å and all at 5.71 Å) lies 7.2 meV per Pu higher. An order that turns over less often, as with two layers up and two down, or unevenly, as with one spin in four, lies closer to parallel spins, at +3.6 meV per Pu with the full k-points, but isn't counted as the best other state. At least one more order whose period is longer than the shortest in its direction lies closer too, and isn't counted either. The list leaves out further states, from +5.9 up.", "The electrons with a U may settle in several states, and this is the lowest that a search found in this cell. The orbitals with a U have less symmetry than the starting structure, and the atoms were free to follow."]}}